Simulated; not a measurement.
{"formula": "CsGeB3O7", "space_group": "Pna2_1", "property": "the gap and the moments in HISS, a hybrid with two range separations", "method": {"name": "a middle-range hybrid, starting from the crystal as relaxed in r²SCAN", "program": "dft", "run_in": "HISS", "in_general": "HISS has exact exchange only at middle range (Lucero et al., 2012). Spin–orbit coupling and zero-point motion are left out. Allowing for those, in our tests it usually beat HSE06 in main-group semiconductors above 1.5 eV (tetrahedral ones mostly within 0.3), copper and silver halides, and wide-gap ionic crystals, though there it stays too narrow. Narrower gaps were too wide, and transition-metal oxides' by up to 3 eV. The DFT code gives the levels and the moments, and our own scripts find the band edges among them.", "caveats": ["The authors of HISS fitted its three parameters partly to the band gaps of a small set of solids, and this crystal may have been among them."]}, "notes": ["The DFT code calculated the crystal as relaxed in r²SCAN, with no atom moved, in HISS, which has exact exchange only at middle range, on PBE: at most 36%, where two electrons are 0.8 Å apart, and none where they meet or are far apart."], "structure": {"cell": {"a": 9.58, "b": 9.855, "c": 7.018}, "sites": [["Cs", "4a", 0.0035, 0.1723, 0], ["Ge", "4a", 0.2275, 0.3891, 0.4876], ["B", "4a", 0.0411, 0.718, 0.9531], ["B", "4a", 0.1517, 0.5644, 0.1919], ["B", "4a", 0.1733, 0.509, 0.8612], ["O", "4a", 0.0744, 0.6741, 0.1477], ["O", "4a", 0.0932, 0.6159, 0.8129], ["O", "4a", 0.1043, 0.8507, 0.9147], ["O", "4a", 0.1095, 0.2625, 0.4307], ["O", "4a", 0.1856, 0.5459, 0.3802], ["O", "4a", 0.1997, 0.4767, 0.0523], ["O", "4a", 0.2356, 0.4222, 0.7346]], "relaxed_in": "r²SCAN", "starting_structure": "a measured one from the Crystallography Open Database"}, "values": {"band_gap_by_HISS_in_eV": 7.76, "excess_of_the_least_direct_gap_over_the_band_gap_by_HISS_in_eV": 0}, "notes_on_the_results": {"notes": ["Band gap (HISS): 7.76 eV, direct, at Γ. r²SCAN's own gap is 5.52 eV, and direct."]}, "run_times": {"this_calculation": ["HISS single point with band energies (48 atoms, 12 k-points, bands at 6 k-points): 7.8 min on 32 vCPUs (Intel Xeon)."]}}